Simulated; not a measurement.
{"formula": "LiSrGaP2", "space_group": "C2/m", "property": "Bader charges", "method": {"name": "r²SCAN, with Bader's analysis of the density", "program": "our DFT code", "known_error": "In our tests on over 100 crystals, our DFT code's and VASP's mean charges of an element differed by 0.01 e in the median, and by about 0.3 e at most, in perchlorates, where our DFT code's match a calculation with all the electrons."}, "notes": ["Sites are numbered by element in the order of the structure's list, and are given only where an element's atoms differ by 0.05 e or more.", "A Bader charge is not an oxidation state: in a salt it's usually smaller, and in an alloy it also counts how the atoms share the space.", "Our own script averages the atoms' charges, and gives any maximum of the density on a bond between two like atoms of a non-metal or metalloid to those atoms."], "values": {"mean_charges_e": {"Li": 0.86, "Sr": 1.46, "Ga": 0.78, "P": -1.55}, "charges_of_unlike_sites_e": {"P1": -1.52, "P2": -1.58}, "mean_basin_volumes_Å3": {"Li": 3.3, "Sr": 20.1, "Ga": 15.5, "P": 33.0}}, "structure": {"cell": {"a": 13.013, "b": 4.015, "c": 9.755, "beta": 124.55}, "sites": [["Li", "4i", 0.1483, 0, 0.4273], ["Sr", "4i", 0.3106, 0, 0.8564], ["Ga", "4i", 0.4638, 0, 0.3161], ["P", "4i", 0.0612, 0, 0.8464], ["P", "4i", 0.3362, 0, 0.419]], "relaxed_in": "r²SCAN", "starting_structure": "a calculated one from the Alexandria database"}, "ground_state": {"method": "r²SCAN", "program": "our DFT code", "energy_above_hull_meV_per_atom": 59, "magnetic_order": "none"}, "notes_on_the_results": {"notes": ["The remaining notes are on the crystal's structure and ground state.", "The crystal lies 59 meV per atom above another structure of this formula, one from our own calculations in space group P2_1/c.", "At its size, the gap in r²SCAN is typically 20 to 40% too narrow, by our tests, and can be under half the real one."]}, "run_times": {"this_property": ["Our DFT code, r²SCAN single point with Bader charges (10 atoms, 200 k-points): 30 s on 4 vCPUs (Intel Xeon)."]}}